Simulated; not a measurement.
{"formula": "MgAu8", "space_group": "I4/mmm", "property": "electric field gradients and quadrupole couplings", "method": {"name": "r²SCAN", "program": "dft", "known_error": "These runs use's own PAW data, which differ from the ground state's."}, "notes": ["The gradients are for atoms at rest. Vzz is the tensor's principal value of largest size. A coupling is the size of eQVzz/h, for the isotope's tabulated quadrupole moment Q (Stone, IAEA, INDC(NDS)-0833, 2021). A site's number counts its element's sites in the structure's order.", "Spin–orbit coupling is left out, which can move the gradients at and beside Au. In our tests it moved some heavy elements' by next to nothing, and Bi's in Bi₂Se₃ by over half."], "caution": "Some of these results are doubtful; see the notes after them.", "structure": {"cell": {"a": 8.728, "c": 4.118}, "sites": [["Mg", "2a", 0, 0, 0], ["Au", "8h", 0.3366, 0.3366, 0], ["Au", "8i", 0.3305, 0, 0]], "relaxed_in": "r²SCAN", "starting_structure": "a calculated one from the Alexandria database"}, "values": {"sites": {"Mg": {"Vzz_1e21_V_per_m2": -0.19, "asymmetry": 0.11, "isotope": "25Mg", "quadrupole_coupling_size_MHz": 0.894, "highest_NQR_line_MHz": 0.267}, "Au1": {"Vzz_1e21_V_per_m2": -6.45, "asymmetry": 0.42, "Vzz_axis": "at right angles to c", "isotope": "197Au", "quadrupole_coupling_size_MHz": 85.3, "highest_NQR_line_MHz": 43.9}, "Au2": {"Vzz_1e21_V_per_m2": 6.26, "asymmetry": 0.25, "Vzz_axis": "at right angles to c (along its bonds to Au and Mg)", "isotope": "197Au", "quadrupole_coupling_size_MHz": 82.8, "highest_NQR_line_MHz": 41.8}}}, "ground_state": {"method": "r²SCAN", "program": "dft", "energy_above_hull_meV_per_atom": 3, "magnetic_order": "none"}, "notes_on_the_results": {"notes": ["By Löwdin's projections in the DFT code, Au1's d orbitals hold 9.79 electrons, and dxy + dx²−y² − (dxz + dyz)/2 − dz² is +0.01, with z along the axis of Vzz; Au2's d orbitals hold 9.78 electrons, and dxy + dx²−y² − (dxz + dyz)/2 − dz² is −0.01, with z along the axis of Vzz. These counts move charge from anions to cations, so they compare only between sites with like neighbours, and to about 0.03 electron. A positive imbalance makes Vzz more positive, but uneven p orbitals, which aren't counted, often outweigh it.", "The gradient at Au1 and Au2 is less sure than the known error says. Those of linear gold(I) were 11 to 38% too small, and those of square-planar gold(III) up to 1.9 mm/s off, most of all where the measured one is near zero.", "At Mg, a coarser mesh of k-points may change the gradient by up to a quarter, or by 0.04 × 10²¹ V/m² where it is small.", "The remaining notes are on the crystal's structure and ground state.", "The crystal's relaxation began in space group C2/m with 9 atoms in the primitive cell, and ended within 0.03 Å of the higher symmetry of space group I4/mmm."]}, "run_times": {"this_property": ["r²SCAN single point with electric field gradients (9 atoms, 2,560 k-points): 59 s on 16 vCPUs (Intel Xeon).", "r²SCAN single point with electric field gradients on a coarser k-mesh as a check (9 atoms, 1,296 k-points): 50 s on 16 vCPUs (Intel Xeon).", "r²SCAN single point (9 atoms, 600 k-points): 14 s on 16 vCPUs (AMD EPYC).", "Together these used 33 vCPU-minutes."]}}